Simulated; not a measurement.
{"formula": "ZrNi6Ge6", "space_group": "P6/mmm", "property": "relaxed structure and formation energy", "method": {"name": "r²SCAN", "program": "dft", "known_error": "On alloys and other crystals with few anions or none in our tests, it missed measured formation enthalpies by 0.05 eV per atom and volumes by 1.5% on average. Its competing phases and elements may have used any of our builds. Put on one zero, their energies agreed within 0.13 meV per atom in nine of ten, but about one magnetic run in fifty ended in another state."}, "notes": ["A learned potential took the relaxation's first steps, and DFT finished it. No distortion of lower symmetry was looked for, except any that an order of spins or orbitals brings, so the crystal may be unstable against one.", "The hull is built from a list of measured and predicted phases of these elements, in the same method. Most of those were relaxed by a learned potential and then loosely by DFT, which in a few left the potential's cell as it was.", "In our tests the cohesive energies of 22 transition metals missed by 0.4 eV per atom on average, and a compound carries its elements' errors in proportion.", "The states at the Fermi level are averaged over about 0.1 eV.", "A label such as Ge1 counts that element's sites, in the structure's order.", "The formation energy is relative to ω-Zr (lower in r²SCAN than its usual form), ferromagnetic fcc Ni and diamond Ge.", "Our list of phases has no other structure of this formula, so none was compared."], "values": {"formation_energy_eV_per_atom": -0.333, "energy_above_hull_meV_per_atom": 70, "cohesive_energy_eV_per_atom": 4.71, "band_gap_eV": 0.0, "states_at_fermi_level_per_eV_per_atom": 0.7, "unenhanced_sommerfeld_coefficient_mJ_per_K2_per_mol_of_atoms": 1.64, "density_g_per_cm3": 8.46, "volume_Å3_per_atom": 13.28, "magnetic_order": "none", "dimensions_of_bonding": 3, "is_polar": false, "nearest_neighbours_Å": {"Ni–Ge": 2.43, "Ge–Ge": 2.47, "Zr–Ge": 2.64}, "neighbours": {"Zr": "8 Ge (2 at 2.64 and 6 at 2.93 Å) and 12 Ni at 3.19 Å", "Ni": "6 Ge (4 at 2.43 and 2 at 2.63 Å), 4 Ni at 2.54 Å and 2 Zr at 3.19 Å [distorted icosahedron]", "Ge1": "6 Ni at 2.43 Å, 3 Zr at 2.93 Å and 3 Ge at 2.93 Å", "Ge2": "6 Ni at 2.43 Å", "Ge3": "1 Ge at 2.47 Å, 6 Ni at 2.63 Å and 1 Zr at 2.64 Å"}, "lowest_mixture_of_other_formulas": [{"formula": "NiGe", "space_group": "Pnma", "share_of_atoms": 0.718, "formation_energy_eV_per_atom": -0.263, "structure_is_from": "the Materials Project"}, {"formula": "Zr3Ni4Ge4", "space_group": "Immm", "share_of_atoms": 0.282, "formation_energy_eV_per_atom": -0.759, "structure_is_by_analogy": true}], "energy_above_that_mixture_meV_per_atom": 70}, "structure": {"cell": {"a": 5.076, "c": 7.739}, "sites": [["Zr", "1a", 0, 0, 0], ["Ni", "6i", 0.5, 0, 0.2502], ["Ge", "2c", "1/3", "2/3", 0], ["Ge", "2d", "1/3", "2/3", 0.5], ["Ge", "2e", 0, 0, 0.3407]], "relaxed_in": "r²SCAN", "before_relaxation": {"source": "a guess, made by putting other elements into another crystal's structure, and relaxing or resizing it with learned potentials", "space_group": "P6/mmm", "cell": {"a": 5.06, "c": 7.768}, "sites": [["Zr", "1a", 0, 0, 0], ["Ni", "6i", 0.5, 0, 0.2502], ["Ge", "2c", "1/3", "2/3", 0], ["Ge", "2d", "1/3", "2/3", 0.5], ["Ge", "2e", 0, 0, 0.3408]]}}, "notes_on_the_results": {"notes": ["The relaxed crystal is itself among the listed phases, one built by analogy with a form of ZrFe₆Ge₆.", "No lower state came from starting with parallel spins. The relaxation ended with a net 0.23 μB in its cell of 13 atoms, which counts as only a trace, so the final run had no spin."]}, "run_times": {"relaxation_and_ground_state": ["The learned potential PET-OMat, first guess at the structure, which DFT may not use (13 atoms): 11 s on 4 vCPUs (AMD EPYC).", "r²SCAN single point, 5 runs (13 atoms): from 8 s (75 k-points, spin-polarised) to 27 s (245 k-points, spin-polarised, light settings) on 4 vCPUs, summing to 86 s.", "r²SCAN relaxation, 3 runs (13 atoms): from 15 s (700 k-points, 4 steps) to 31 s (320 k-points, spin-polarised, 6 steps) on 16 vCPUs, summing to 67 s.", "r²SCAN single point with band energies (13 atoms, 320 k-points, bands at 129 k-points): 7 s on 16 vCPUs (AMD EPYC).", "Together these used 26 vCPU-minutes."]}}